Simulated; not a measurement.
{"formula": "ScAlTeO6", "space_group": "P-31c", "property": "elastic stiffness", "method": {"name": "r²SCAN, from the stresses under strains of about 1% with the atoms relaxed, at 0 K", "program": "dft", "known_error": "In our tests of r²SCAN on semiconductors and insulators without moments, the bulk modulus was typically 6% from the measured one (167 crystals), and the shear modulus 4%, mostly too high (57)."}, "notes": ["The constants are the independent ones, in Voigt's notation, with x along a and y in the plane of a and b.", "The first three moduli are a polycrystal's, as Hill's means of Reuss's and Voigt's bounds, and they give the sound speeds and the Debye temperature. The hydrostatic bulk modulus is a single crystal's, in the limit of zero pressure. The minimum conductivity is Cahill's estimate of what vibrations alone would carry in the same solid fully disordered, at high temperature, and isn't the crystal's.", "An elastically stable crystal can still have unstable vibrations.", "The values leave out spin–orbit coupling.", "The remaining notes are on the crystal's structure and ground state.", "The gap in r²SCAN is typically 20 to 30% too narrow, by our tests."], "values": {"bulk_modulus_GPa": 182, "shear_modulus_GPa": 103, "young_modulus_GPa": 261, "poisson_ratio": 0.26, "elastically_stable": true, "elastic_constants_GPa": {"C11": 361, "C12": 138, "C13": 109, "C33": 242, "C44": 106, "C15": 16.5}, "density_g_per_cm3": 5.04, "hydrostatic_bulk_modulus_GPa": 178, "bulk_modulus_bounds_GPa": [178, 186], "shear_modulus_bounds_GPa": [102, 105], "universal_anisotropy_index": 0.23, "bulk_over_shear_modulus": 1.76, "young_moduli_along_x_y_z_GPa": [282, 282, 195], "linear_compressibilities_along_x_y_z_per_TPa": [1.37, 1.37, 2.89], "longitudinal_sound_speed_km_per_s": 7.97, "transverse_sound_speed_km_per_s": 4.53, "mean_sound_speed_km_per_s": 5.03, "debye_temperature_K": 678, "minimum_lattice_thermal_conductivity_W_per_m_K": 1.9}, "structure": {"cell": {"a": 4.957, "c": 9.149}, "sites": [["Sc", "2b", 0, 0, 0], ["Al", "2c", "1/3", "2/3", 0.25], ["Te", "2d", "2/3", "1/3", 0.25], ["O", "12i", 0.0026, 0.355, 0.1361]], "relaxed_in": "r²SCAN", "starting_structure": "a calculated one from the Alexandria database"}, "ground_state": {"method": "r²SCAN", "program": "dft", "energy_above_hull_meV_per_atom": 24, "magnetic_order": "none"}, "run_times": {"this_property": ["r²SCAN relaxation in a fixed cell for the elastic constants, 5 runs (18 atoms, 144 k-points): from 8 s (2 steps) to 17 s (5 steps) on 16 vCPUs (AMD EPYC), summing to 71 s."]}}